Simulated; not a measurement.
{"formula": "Rb3MgH5", "space_group": "I4/mcm", "property": "electric field gradients and quadrupole couplings", "method": {"name": "r²SCAN", "program": "dft", "known_error": "In our tests on 74 crystals, 83 quadrupole couplings of various elements lay typically 10% from the measured ones, and within 25% four times in five, though small ones can be far off."}, "notes": ["The gradients are for atoms at rest. Vzz is the tensor's principal value of largest size. A coupling is the size of eQVzz/h, for the isotope's tabulated quadrupole moment Q (Stone, IAEA, INDC(NDS)-0833, 2021). A site's number counts its element's sites in the structure's order.", "Our tests had no ²H.", "The remaining notes are on the crystal's structure and ground state.", "The gap in r²SCAN is typically 20 to 30% too narrow, by our tests."], "structure": {"cell": {"a": 7.886, "c": 12.295}, "sites": [["Rb", "4a", 0, 0, 0.25], ["Rb", "8h", 0.1795, 0.6795, 0], ["Mg", "4b", 0, 0.5, 0.25], ["H", "4c", 0, 0, 0], ["H", "16l", 0.1308, 0.6308, 0.3418]], "relaxed_in": "r²SCAN", "starting_structure": "a calculated one from the Materials Project"}, "values": {"sites": {"Rb1": {"Vzz_1e21_V_per_m2": -2.58, "asymmetry": 0.0, "isotope": "87Rb", "quadrupole_coupling_size_MHz": 8.33, "highest_NQR_line_MHz": 4.17}, "Rb2": {"Vzz_1e21_V_per_m2": -4.28, "asymmetry": 0.28, "isotope": "87Rb", "quadrupole_coupling_size_MHz": 13.8, "highest_NQR_line_MHz": 6.99}, "Mg": {"Vzz_1e21_V_per_m2": -0.66, "asymmetry": 0.0, "Vzz_axis": "along c", "isotope": "25Mg", "quadrupole_coupling_size_MHz": 3.15, "highest_NQR_line_MHz": 0.946}, "H1": {"Vzz_1e21_V_per_m2": -0.038, "asymmetry": 0.0, "isotope": "2H", "quadrupole_coupling_size_MHz": 0.0027, "highest_NQR_line_MHz": 0.002}, "H2": {"Vzz_1e21_V_per_m2": 0.47, "asymmetry": 0.02, "isotope": "2H", "quadrupole_coupling_size_MHz": 0.033, "highest_NQR_line_MHz": 0.025}}}, "ground_state": {"method": "r²SCAN", "program": "dft", "energy_above_hull_meV_per_atom": 15, "magnetic_order": "none"}, "notes_on_the_results": {"notes": ["The remaining notes are on the crystal's structure and ground state.", "The crystal's relaxation began in space group P4/ncc with 36 atoms in the primitive cell, and ended within 0.03 Å of the higher symmetry of space group I4/mcm."]}, "run_times": {"this_property": ["r²SCAN single point with electric field gradients (18 atoms, 5×5×5 k-mesh): 9 s on 4 vCPUs (AMD EPYC)."]}}